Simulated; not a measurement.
{"formula": "Fe7CoN2", "space_group": "Fm-3m", "property": "orbital make-up of the electronic states", "method": {"name": "r²SCAN, with Löwdin's projections of the states", "program": "our DFT code", "known_error": "In our tests on 61 crystals, our DFT code and VASP agreed within 0.05 eV on a centre and 1 point on a share nine times in ten, but another choice of orbitals often changes a share by 10 to 60% of itself, and typically moves a centre by 0.1 eV, or by 0.3 for an early metal's d and 0.7 for a metal's p."}, "notes": ["Our DFT code projects the states on free atoms' orbitals, made orthogonal by Löwdin's method, and our own script averages over energy, so counts and shares are approximate.", "A shell's centre is the mean energy of the middle 80% of its filled states, over all its element's atoms, and its marks are the means around their 10% and 90% points. Its count includes its share of the bonds, so a formally empty shell has one too.", "What a shell has below the lowest energy that is counted, as in the 2s bands of N, O and F, is left out, so its count can be short.", "Energies are from the Fermi level, and states are counted down to −12 eV. A shell may have gaps between its marks, so its centre is a mean and needn't be a level. Weight in a distant band can pull a mark far out, and the centre too.", "Densities of states are of both spins, and are converged to about 5%, except beside narrow peaks and in dips. Those at the Fermi level are averaged over about 0.1 eV, so beside a steep edge they take in its tail.", "The rest of the states lies in shells that aren't named, such as most elements' outer s, or in no orbital, as between the atoms. Most metals' empty p shells aren't projected on, so their neighbours' counts and shares take in part of that weight.", "The remaining notes are on the crystal's structure and ground state.", "r²SCAN can give a metal moments that are too large, or that the real one lacks, and can choose the wrong order."], "structure": {"cell": {"a": 7.565}, "sites": [["Fe", "4a", 0, 0, 0], ["Fe", "24d", 0, 0.25, 0.25], ["Co", "4b", 0.5, 0.5, 0.5], ["N", "8c", 0.25, 0.25, 0.25]], "relaxed_in": "r²SCAN", "starting_structure": "a calculated one, made by putting other elements into a structure from the Materials Project or the Crystallography Open Database and relaxing it with the learned potential PET-OMat"}, "values": {"filled_shells": {"Fe 3d": {"electrons_per_atom": 6.6, "centre_eV": -3.11, "lower_mark_eV": -5.7, "upper_mark_eV": -1.0}, "Co 3d": {"electrons_per_atom": 7.7, "centre_eV": -2.76, "lower_mark_eV": -4.5, "upper_mark_eV": -1.2}, "N 2p": {"electrons_per_atom": 4.4, "centre_eV": -6.98, "lower_mark_eV": -8.6, "upper_mark_eV": -2.8}}, "states_at_the_fermi_level_per_eV_per_atom": 0.69, "mean_states_per_eV_per_atom_in_ranges_from_the_fermi_level": {"−1.5 to 0 eV": 0.6, "−0.3 to 0 eV": 0.47, "0 to 0.3 eV": 0.73, "0 to 1.5 eV": 0.82}, "shares_at_the_fermi_level_percent": {"Fe 3d": 76, "Co 3d": 15, "N 2p": 2, "the rest": 7}, "states_at_the_fermi_level_per_eV_per_atom_of_its_element": {"Fe 3d": 0.75, "Co 3d": 1.06, "N 2p": 0.084}}, "ground_state": {"method": "r²SCAN", "program": "our DFT code", "energy_above_hull_meV_per_atom": 74, "magnetic_order": "ferromagnetic"}, "notes_on_the_results": {"notes": ["Within 1.5 eV of the Fermi level the density of states, per eV and atom and averaged over about 0.1 eV, is highest (1.06) at −0.50 eV. It stays above half of that from −0.62 to −0.33 eV. Within 1.5 eV of the Fermi level it is lowest (0.39) at −0.25 eV."]}, "run_times": {"this_property": ["Our DFT code, r²SCAN single point with density of states (10 atoms, 8×8×8 k-mesh, 15×15×15 k-mesh for the density of states, spin-polarised): 23 s on 16 vCPUs (AMD EPYC)."]}}